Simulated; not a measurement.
{"series": "A radical breaks one of a surface atom's bonds (the etchant: Br; the atom's end groups: Br₃; the atom's bonds to the solid: 1; the atom that the radical attacks: the reacting one; the earlier steps: 2 × HBr; the kind of bond: one to the solid)", "what_changes": "the surface and its site", "about": "These values are gathered from the members' own records, and the series may have further members that aren't given here. A pair of members is compared in the methods that have both. The methods disagree on it if two put it in opposite orders, each by more than any stated margin, and it's otherwise too close to tell if one is within that margin. Signs are counted likewise. A percentage is null where the mean size is within the margin. Agreement between methods doesn't show that they're right.", "quantities": [{"quantity": "the barrier from the lowest earlier minimum on the surface to the saddle, in eV", "methods_and_checks": [{"for": ["Ge(100)-(2×1), with one H on each dimer atom; site 1; (*Ge)GeBr₃; bond to *Ge (a back bond)"], "about": "Plane-wave PAW DFT on slabs in the DFT code, with no zero-point terms. A learned potential proposed the structures, r²SCAN+rVV10 converged them, and any other method is a single point on those. For five abstractions of H from silanes and germane by H or Br atoms in the gas, whose measured activation energies are 0.03 to 0.22 eV, r²SCAN+rVV10 and HSE06-D3(BJ) gave no barrier, and CCSD(T) on r²SCAN+rVV10's paths was 67% too low, so all missed our mark. The highest step of one atom's removal didn't predict the measured activation energies of eight whole etches of Si and SiO₂, and missed our mark. Three of those, all by halogens or their atoms, had a stage for which no path to a stable product was found, and the other five were off by 0.8 eV on average (about 80%). RPBE has no dispersion term, so can put a state that dispersion binds, as it does a large adsorbed molecule, far too high. The methods' agreement is therefore also counted without it."}, {"for": ["Ge(111), with one H on each top Ge atom; site 1; (*Ge)GeBr₃; bond to *Ge (a back bond)", "Si(100)-(2×1), with one H on each dimer atom; site 1; (*Si)SiBr₃; bond to *Si (a back bond)", "Si(111), with one H on each top Si atom; site 1; (*Si)SiBr₃; bond to *Si (a back bond)"], "about": "Plane-wave PAW DFT on slabs in the DFT code, with no zero-point terms. A learned potential proposed the structures, r²SCAN+rVV10 converged them, and any other method is a single point on those. For five abstractions of H from silanes and germane by H or Br atoms in the gas, whose measured activation energies are 0.03 to 0.22 eV, r²SCAN+rVV10 and HSE06-D3(BJ) gave no barrier, and CCSD(T) on r²SCAN+rVV10's paths was 67% too low, so all missed our mark. The highest step of one atom's removal didn't predict the measured activation energies of eight whole etches of Si and SiO₂, and missed our mark. Three of those, all by halogens or their atoms, had a stage for which no path to a stable product was found, and the other five were off by 0.8 eV on average (about 80%). RPBE has no dispersion term, so can put a state that dispersion binds, as it does a large adsorbed molecule, far too high. The methods' agreement is therefore also counted without it. A value “on a cluster” is a hybrid's on the slab, corrected to the named method on a cluster that is cut from it, and so isn't independent of that hybrid's."}], "members": [{"member": "Ge(100)-(2×1), with one H on each dimer atom; site 1; (*Ge)GeBr₃; bond to *Ge (a back bond)", "note": "Its own record lists a doubt. A search for the etchant's first reaction there has a record of its own. One of its states has partly filled levels, and so no true spin state. Earlier steps left its group in a pit, and the value includes the relief of any strain there. Its saddle comes after the etchant has bound, which it did with no barrier. Its path was found by leading the etchant in along one line, and a free one may react elsewhere first.", "r²SCAN+rVV10": 0.33, "HSE06-D3(BJ)": 0.36, "rev-vdW-DF2": 0.31, "RPBE": 0.14}, {"member": "Ge(111), with one H on each top Ge atom; site 1; (*Ge)GeBr₃; bond to *Ge (a back bond)", "note": "Its own record lists a doubt. One of its states has partly filled levels, and so no true spin state. Earlier steps left its group in a pit, and the value includes the relief of any strain there. Its path was found by leading the etchant in along one line, and a free one may react elsewhere first.", "r²SCAN+rVV10": 0.48, "HSE06-D3(BJ)": 0.69, "rev-vdW-DF2": 0.33, "RPBE": 0.49}, {"member": "Si(100)-(2×1), with one H on each dimer atom; site 1; (*Si)SiBr₃; bond to *Si (a back bond)", "note": "Its own record lists a doubt. Earlier steps left its group in a pit, and the value includes the relief of any strain there.", "r²SCAN+rVV10": 0.66, "HSE06-D3(BJ)": 0.87, "rev-vdW-DF2": 0.55, "RPBE": 0.73}, {"member": "Si(111), with one H on each top Si atom; site 1; (*Si)SiBr₃; bond to *Si (a back bond)", "note": "Its own record lists a doubt. Earlier steps left its group in a pit, and the value includes the relief of any strain there.", "r²SCAN+rVV10": 0.59, "HSE06-D3(BJ)": 0.83, "rev-vdW-DF2": 0.47, "RPBE": 0.65}], "agreement": {"margin": 0.03, "all methods but RPBE": {"on_each_member's_sign": {"agree": 4, "disagree": 0}, "on_each_pair's_order": {"agree": 5, "disagree": 0, "too_close_to_tell": 1}}, "all methods": {"on_each_member's_sign": {"agree": 4, "disagree": 0}, "on_each_pair's_order": {"agree": 5, "disagree": 0, "too_close_to_tell": 1}}, "HSE06-D3(BJ) against r²SCAN+rVV10": {"on_each_member's_sign": {"agree": 4, "disagree": 0}, "on_each_pair's_order": {"agree": 6, "disagree": 0}, "mean_difference": 0.172, "mean_absolute_difference_as_percent_of_the_mean_size": 33.5, "mean_absolute_difference_in_changes_between_members_as_percent_of_their_mean_size": 57.3}, "rev-vdW-DF2 against r²SCAN+rVV10": {"on_each_member's_sign": {"agree": 4, "disagree": 0}, "on_each_pair's_order": {"agree": 5, "disagree": 0, "too_close_to_tell": 1}, "mean_difference": -0.1, "mean_absolute_difference_as_percent_of_the_mean_size": 19.4, "mean_absolute_difference_in_changes_between_members_as_percent_of_their_mean_size": 36.4}, "RPBE against r²SCAN+rVV10": {"on_each_member's_sign": {"agree": 4, "disagree": 0}, "on_each_pair's_order": {"agree": 6, "disagree": 0}, "mean_difference": -0.0125, "mean_absolute_difference_as_percent_of_the_mean_size": 16.0, "mean_absolute_difference_in_changes_between_members_as_percent_of_their_mean_size": 75.5}}}, {"quantity": "the largest rise on the whole way from the reactants to the products, any desorption included, in eV", "methods_and_checks": [{"for": ["Ge(100)-(2×1), with one H on each dimer atom; site 1; (*Ge)GeBr₃; bond to *Ge (a back bond)"], "about": "Plane-wave PAW DFT on slabs in the DFT code, with no zero-point terms. A learned potential proposed the structures, r²SCAN+rVV10 converged them, and any other method is a single point on those. For five abstractions of H from silanes and germane by H or Br atoms in the gas, whose measured activation energies are 0.03 to 0.22 eV, r²SCAN+rVV10 and HSE06-D3(BJ) gave no barrier, and CCSD(T) on r²SCAN+rVV10's paths was 67% too low, so all missed our mark. The highest step of one atom's removal didn't predict the measured activation energies of eight whole etches of Si and SiO₂, and missed our mark. Three of those, all by halogens or their atoms, had a stage for which no path to a stable product was found, and the other five were off by 0.8 eV on average (about 80%). RPBE has no dispersion term, so can put a state that dispersion binds, as it does a large adsorbed molecule, far too high. The methods' agreement is therefore also counted without it."}, {"for": ["Ge(111), with one H on each top Ge atom; site 1; (*Ge)GeBr₃; bond to *Ge (a back bond)", "Si(100)-(2×1), with one H on each dimer atom; site 1; (*Si)SiBr₃; bond to *Si (a back bond)", "Si(111), with one H on each top Si atom; site 1; (*Si)SiBr₃; bond to *Si (a back bond)"], "about": "Plane-wave PAW DFT on slabs in the DFT code, with no zero-point terms. A learned potential proposed the structures, r²SCAN+rVV10 converged them, and any other method is a single point on those. For five abstractions of H from silanes and germane by H or Br atoms in the gas, whose measured activation energies are 0.03 to 0.22 eV, r²SCAN+rVV10 and HSE06-D3(BJ) gave no barrier, and CCSD(T) on r²SCAN+rVV10's paths was 67% too low, so all missed our mark. The highest step of one atom's removal didn't predict the measured activation energies of eight whole etches of Si and SiO₂, and missed our mark. Three of those, all by halogens or their atoms, had a stage for which no path to a stable product was found, and the other five were off by 0.8 eV on average (about 80%). RPBE has no dispersion term, so can put a state that dispersion binds, as it does a large adsorbed molecule, far too high. The methods' agreement is therefore also counted without it. A value “on a cluster” is a hybrid's on the slab, corrected to the named method on a cluster that is cut from it, and so isn't independent of that hybrid's."}], "members": [{"member": "Ge(100)-(2×1), with one H on each dimer atom; site 1; (*Ge)GeBr₃; bond to *Ge (a back bond)", "note": "Its own record lists a doubt. A search for the etchant's first reaction there has a record of its own. One of its states has partly filled levels, and so no true spin state. Earlier steps left its group in a pit, and the value includes the relief of any strain there. Its saddle comes after the etchant has bound, which it did with no barrier. Its path was found by leading the etchant in along one line, and a free one may react elsewhere first.", "r²SCAN+rVV10": 0.46, "HSE06-D3(BJ)": 0.71, "rev-vdW-DF2": 0.45, "RPBE": 0.14}, {"member": "Ge(111), with one H on each top Ge atom; site 1; (*Ge)GeBr₃; bond to *Ge (a back bond)", "note": "Its own record lists a doubt. One of its states has partly filled levels, and so no true spin state. Earlier steps left its group in a pit, and the value includes the relief of any strain there. Its path was found by leading the etchant in along one line, and a free one may react elsewhere first.", "r²SCAN+rVV10": 0.48, "HSE06-D3(BJ)": 0.69, "rev-vdW-DF2": 0.4, "RPBE": 0.49}, {"member": "Si(100)-(2×1), with one H on each dimer atom; site 1; (*Si)SiBr₃; bond to *Si (a back bond)", "note": "Its own record lists a doubt. Earlier steps left its group in a pit, and the value includes the relief of any strain there.", "r²SCAN+rVV10": 0.66, "HSE06-D3(BJ)": 0.87, "rev-vdW-DF2": 0.55, "RPBE": 0.73}, {"member": "Si(111), with one H on each top Si atom; site 1; (*Si)SiBr₃; bond to *Si (a back bond)", "note": "Its own record lists a doubt. Earlier steps left its group in a pit, and the value includes the relief of any strain there.", "r²SCAN+rVV10": 0.59, "HSE06-D3(BJ)": 0.83, "rev-vdW-DF2": 0.47, "RPBE": 0.65}], "agreement": {"margin": 0.03, "all methods but RPBE": {"on_each_member's_sign": {"agree": 4, "disagree": 0}, "on_each_pair's_order": {"agree": 4, "disagree": 0, "too_close_to_tell": 2}}, "all methods": {"on_each_member's_sign": {"agree": 4, "disagree": 0}, "on_each_pair's_order": {"agree": 4, "disagree": 1, "too_close_to_tell": 1}}, "HSE06-D3(BJ) against r²SCAN+rVV10": {"on_each_member's_sign": {"agree": 4, "disagree": 0}, "on_each_pair's_order": {"agree": 5, "disagree": 0, "too_close_to_tell": 1}, "mean_difference": 0.227, "mean_absolute_difference_as_percent_of_the_mean_size": 41.6, "mean_absolute_difference_in_changes_between_members_as_percent_of_their_mean_size": 21.1}, "rev-vdW-DF2 against r²SCAN+rVV10": {"on_each_member's_sign": {"agree": 4, "disagree": 0}, "on_each_pair's_order": {"agree": 4, "disagree": 0, "too_close_to_tell": 2}, "mean_difference": -0.08, "mean_absolute_difference_as_percent_of_the_mean_size": 14.6, "mean_absolute_difference_in_changes_between_members_as_percent_of_their_mean_size": 50.7}, "RPBE against r²SCAN+rVV10": {"on_each_member's_sign": {"agree": 4, "disagree": 0}, "on_each_pair's_order": {"agree": 5, "disagree": 0, "too_close_to_tell": 1}, "mean_difference": -0.045, "mean_absolute_difference_as_percent_of_the_mean_size": 21.0, "mean_absolute_difference_in_changes_between_members_as_percent_of_their_mean_size": 171.8}}}, {"quantity": "the saddle's energy from the gas, in eV", "methods_and_checks": [{"for": ["Ge(100)-(2×1), with one H on each dimer atom; site 1; (*Ge)GeBr₃; bond to *Ge (a back bond)"], "about": "Plane-wave PAW DFT on slabs in the DFT code, with no zero-point terms. A learned potential proposed the structures, r²SCAN+rVV10 converged them, and any other method is a single point on those. For five abstractions of H from silanes and germane by H or Br atoms in the gas, whose measured activation energies are 0.03 to 0.22 eV, r²SCAN+rVV10 and HSE06-D3(BJ) gave no barrier, and CCSD(T) on r²SCAN+rVV10's paths was 67% too low, so all missed our mark. The highest step of one atom's removal didn't predict the measured activation energies of eight whole etches of Si and SiO₂, and missed our mark. Three of those, all by halogens or their atoms, had a stage for which no path to a stable product was found, and the other five were off by 0.8 eV on average (about 80%). RPBE has no dispersion term, so can put a state that dispersion binds, as it does a large adsorbed molecule, far too high. The methods' agreement is therefore also counted without it."}, {"for": ["Ge(111), with one H on each top Ge atom; site 1; (*Ge)GeBr₃; bond to *Ge (a back bond)", "Si(100)-(2×1), with one H on each dimer atom; site 1; (*Si)SiBr₃; bond to *Si (a back bond)", "Si(111), with one H on each top Si atom; site 1; (*Si)SiBr₃; bond to *Si (a back bond)"], "about": "Plane-wave PAW DFT on slabs in the DFT code, with no zero-point terms. A learned potential proposed the structures, r²SCAN+rVV10 converged them, and any other method is a single point on those. For five abstractions of H from silanes and germane by H or Br atoms in the gas, whose measured activation energies are 0.03 to 0.22 eV, r²SCAN+rVV10 and HSE06-D3(BJ) gave no barrier, and CCSD(T) on r²SCAN+rVV10's paths was 67% too low, so all missed our mark. The highest step of one atom's removal didn't predict the measured activation energies of eight whole etches of Si and SiO₂, and missed our mark. Three of those, all by halogens or their atoms, had a stage for which no path to a stable product was found, and the other five were off by 0.8 eV on average (about 80%). RPBE has no dispersion term, so can put a state that dispersion binds, as it does a large adsorbed molecule, far too high. The methods' agreement is therefore also counted without it. A value “on a cluster” is a hybrid's on the slab, corrected to the named method on a cluster that is cut from it, and so isn't independent of that hybrid's."}], "members": [{"member": "Ge(100)-(2×1), with one H on each dimer atom; site 1; (*Ge)GeBr₃; bond to *Ge (a back bond)", "note": "Its own record lists a doubt. A search for the etchant's first reaction there has a record of its own. One of its states has partly filled levels, and so no true spin state. Earlier steps left its group in a pit, and the value includes the relief of any strain there. Its saddle comes after the etchant has bound, which it did with no barrier. Its path was found by leading the etchant in along one line, and a free one may react elsewhere first.", "r²SCAN+rVV10": -0.6, "HSE06-D3(BJ)": -0.36, "rev-vdW-DF2": -0.86, "RPBE": -0.28}, {"member": "Ge(111), with one H on each top Ge atom; site 1; (*Ge)GeBr₃; bond to *Ge (a back bond)", "note": "Its own record lists a doubt. One of its states has partly filled levels, and so no true spin state. Earlier steps left its group in a pit, and the value includes the relief of any strain there. Its path was found by leading the etchant in along one line, and a free one may react elsewhere first.", "r²SCAN+rVV10": 0.08, "HSE06-D3(BJ)": 0.34, "rev-vdW-DF2": -0.14, "RPBE": 0.28}, {"member": "Si(100)-(2×1), with one H on each dimer atom; site 1; (*Si)SiBr₃; bond to *Si (a back bond)", "note": "Its own record lists a doubt. Earlier steps left its group in a pit, and the value includes the relief of any strain there.", "r²SCAN+rVV10": 0.21, "HSE06-D3(BJ)": 0.47, "rev-vdW-DF2": -0.01, "RPBE": 0.48}, {"member": "Si(111), with one H on each top Si atom; site 1; (*Si)SiBr₃; bond to *Si (a back bond)", "note": "Its own record lists a doubt. Earlier steps left its group in a pit, and the value includes the relief of any strain there.", "r²SCAN+rVV10": 0.22, "HSE06-D3(BJ)": 0.5, "rev-vdW-DF2": 0.02, "RPBE": 0.44}], "agreement": {"margin": 0.03, "all methods but RPBE": {"on_each_member's_sign": {"agree": 1, "disagree": 1, "too_close_to_tell": 2}, "on_each_pair's_order": {"agree": 5, "disagree": 0, "too_close_to_tell": 1}}, "all methods": {"on_each_member's_sign": {"agree": 1, "disagree": 1, "too_close_to_tell": 2}, "on_each_pair's_order": {"agree": 5, "disagree": 0, "too_close_to_tell": 1}}, "HSE06-D3(BJ) against r²SCAN+rVV10": {"on_each_member's_sign": {"agree": 4, "disagree": 0}, "on_each_pair's_order": {"agree": 5, "disagree": 0, "too_close_to_tell": 1}, "mean_difference": 0.26, "mean_absolute_difference_as_percent_of_the_mean_size": 93.7, "mean_absolute_difference_in_changes_between_members_as_percent_of_their_mean_size": 4.6}, "rev-vdW-DF2 against r²SCAN+rVV10": {"on_each_member's_sign": {"agree": 1, "disagree": 1, "too_close_to_tell": 2}, "on_each_pair's_order": {"agree": 5, "disagree": 0, "too_close_to_tell": 1}, "mean_difference": -0.225, "mean_absolute_difference_as_percent_of_the_mean_size": 81.1, "mean_absolute_difference_in_changes_between_members_as_percent_of_their_mean_size": 6.9}, "RPBE against r²SCAN+rVV10": {"on_each_member's_sign": {"agree": 4, "disagree": 0}, "on_each_pair's_order": {"agree": 5, "disagree": 0, "too_close_to_tell": 1}, "mean_difference": 0.253, "mean_absolute_difference_as_percent_of_the_mean_size": 91.0, "mean_absolute_difference_in_changes_between_members_as_percent_of_their_mean_size": 15.8}}}, {"quantity": "the reaction energy, in eV", "methods_and_checks": [{"for": ["Ge(100)-(2×1), with one H on each dimer atom; site 1; (*Ge)GeBr₃; bond to *Ge (a back bond)"], "about": "Plane-wave PAW DFT on slabs in the DFT code, with no zero-point terms. A learned potential proposed the structures, r²SCAN+rVV10 converged them, and any other method is a single point on those. For five abstractions of H from silanes and germane by H or Br atoms in the gas, whose measured activation energies are 0.03 to 0.22 eV, r²SCAN+rVV10 and HSE06-D3(BJ) gave no barrier, and CCSD(T) on r²SCAN+rVV10's paths was 67% too low, so all missed our mark. The highest step of one atom's removal didn't predict the measured activation energies of eight whole etches of Si and SiO₂, and missed our mark. Three of those, all by halogens or their atoms, had a stage for which no path to a stable product was found, and the other five were off by 0.8 eV on average (about 80%). RPBE has no dispersion term, so can put a state that dispersion binds, as it does a large adsorbed molecule, far too high. The methods' agreement is therefore also counted without it."}, {"for": ["Ge(111), with one H on each top Ge atom; site 1; (*Ge)GeBr₃; bond to *Ge (a back bond)", "Si(100)-(2×1), with one H on each dimer atom; site 1; (*Si)SiBr₃; bond to *Si (a back bond)", "Si(111), with one H on each top Si atom; site 1; (*Si)SiBr₃; bond to *Si (a back bond)"], "about": "Plane-wave PAW DFT on slabs in the DFT code, with no zero-point terms. A learned potential proposed the structures, r²SCAN+rVV10 converged them, and any other method is a single point on those. For five abstractions of H from silanes and germane by H or Br atoms in the gas, whose measured activation energies are 0.03 to 0.22 eV, r²SCAN+rVV10 and HSE06-D3(BJ) gave no barrier, and CCSD(T) on r²SCAN+rVV10's paths was 67% too low, so all missed our mark. The highest step of one atom's removal didn't predict the measured activation energies of eight whole etches of Si and SiO₂, and missed our mark. Three of those, all by halogens or their atoms, had a stage for which no path to a stable product was found, and the other five were off by 0.8 eV on average (about 80%). RPBE has no dispersion term, so can put a state that dispersion binds, as it does a large adsorbed molecule, far too high. The methods' agreement is therefore also counted without it. A value “on a cluster” is a hybrid's on the slab, corrected to the named method on a cluster that is cut from it, and so isn't independent of that hybrid's."}], "members": [{"member": "Ge(100)-(2×1), with one H on each dimer atom; site 1; (*Ge)GeBr₃; bond to *Ge (a back bond)", "note": "Its own record lists a doubt. A search for the etchant's first reaction there has a record of its own. One of its states has partly filled levels, and so no true spin state. Earlier steps left its group in a pit, and the value includes the relief of any strain there.", "r²SCAN+rVV10": -0.97, "HSE06-D3(BJ)": -0.58, "rev-vdW-DF2": -1.15, "RPBE": -2.13}, {"member": "Ge(111), with one H on each top Ge atom; site 1; (*Ge)GeBr₃; bond to *Ge (a back bond)", "note": "Its own record lists a doubt. One of its states has partly filled levels, and so no true spin state. Earlier steps left its group in a pit, and the value includes the relief of any strain there.", "r²SCAN+rVV10": -1.49, "HSE06-D3(BJ)": -1.18, "rev-vdW-DF2": -1.44, "RPBE": -2.33}, {"member": "Si(100)-(2×1), with one H on each dimer atom; site 1; (*Si)SiBr₃; bond to *Si (a back bond)", "note": "Its own record lists a doubt. Earlier steps left its group in a pit, and the value includes the relief of any strain there.", "r²SCAN+rVV10": -1.65, "HSE06-D3(BJ)": -1.22, "rev-vdW-DF2": -1.53, "RPBE": -2.59}, {"member": "Si(111), with one H on each top Si atom; site 1; (*Si)SiBr₃; bond to *Si (a back bond)", "note": "Its own record lists a doubt. Earlier steps left its group in a pit, and the value includes the relief of any strain there.", "r²SCAN+rVV10": -2.17, "HSE06-D3(BJ)": -1.79, "rev-vdW-DF2": -2.01, "RPBE": -2.96}], "agreement": {"margin": 0.03, "all methods but RPBE": {"on_each_member's_sign": {"agree": 4, "disagree": 0}, "on_each_pair's_order": {"agree": 6, "disagree": 0}}, "all methods": {"on_each_member's_sign": {"agree": 4, "disagree": 0}, "on_each_pair's_order": {"agree": 6, "disagree": 0}}, "HSE06-D3(BJ) against r²SCAN+rVV10": {"on_each_member's_sign": {"agree": 4, "disagree": 0}, "on_each_pair's_order": {"agree": 6, "disagree": 0}, "mean_difference": 0.377, "mean_absolute_difference_as_percent_of_the_mean_size": 24.0, "mean_absolute_difference_in_changes_between_members_as_percent_of_their_mean_size": 9.8}, "rev-vdW-DF2 against r²SCAN+rVV10": {"on_each_member's_sign": {"agree": 4, "disagree": 0}, "on_each_pair's_order": {"agree": 6, "disagree": 0}, "mean_difference": 0.0375, "mean_absolute_difference_as_percent_of_the_mean_size": 8.1, "mean_absolute_difference_in_changes_between_members_as_percent_of_their_mean_size": 29.0}, "RPBE against r²SCAN+rVV10": {"on_each_member's_sign": {"agree": 4, "disagree": 0}, "on_each_pair's_order": {"agree": 6, "disagree": 0}, "mean_difference": -0.932, "mean_absolute_difference_as_percent_of_the_mean_size": 59.4, "mean_absolute_difference_in_changes_between_members_as_percent_of_their_mean_size": 32.2}}}, {"quantity": "the adsorption energy, in eV", "methods_and_checks": ["Plane-wave PAW DFT on slabs in the DFT code, with no zero-point terms. A learned potential proposed the structures, r²SCAN+rVV10 converged them, and any other method is a single point on those. For five abstractions of H from silanes and germane by H or Br atoms in the gas, whose measured activation energies are 0.03 to 0.22 eV, r²SCAN+rVV10 and HSE06-D3(BJ) gave no barrier, and CCSD(T) on r²SCAN+rVV10's paths was 67% too low, so all missed our mark. The highest step of one atom's removal didn't predict the measured activation energies of eight whole etches of Si and SiO₂, and missed our mark. Three of those, all by halogens or their atoms, had a stage for which no path to a stable product was found, and the other five were off by 0.8 eV on average (about 80%). RPBE has no dispersion term, so can put a state that dispersion binds, as it does a large adsorbed molecule, far too high. The methods' agreement is therefore also counted without it. A value “on a cluster” is a hybrid's on the slab, corrected to the named method on a cluster that is cut from it, and so isn't independent of that hybrid's."], "members": [{"member": "Ge(111), with one H on each top Ge atom; site 1; (*Ge)GeBr₃; bond to *Ge (a back bond)", "note": "Its own record lists a doubt. One of its states has partly filled levels, and so no true spin state. Earlier steps left its group in a pit, and the value includes the relief of any strain there.", "r²SCAN+rVV10": -0.4, "HSE06-D3(BJ)": -0.35, "rev-vdW-DF2": -0.46, "RPBE": -0.22, "ωB97M-V on a cluster": -0.22}, {"member": "Si(100)-(2×1), with one H on each dimer atom; site 1; (*Si)SiBr₃; bond to *Si (a back bond)", "note": "Its own record lists a doubt. Earlier steps left its group in a pit, and the value includes the relief of any strain there.", "r²SCAN+rVV10": -0.44, "CCSD(T) on a cluster": -0.24, "HSE06-D3(BJ)": -0.4, "rev-vdW-DF2": -0.56, "RPBE": -0.25, "ωB97M-V on a cluster": -0.26}, {"member": "Si(111), with one H on each top Si atom; site 1; (*Si)SiBr₃; bond to *Si (a back bond)", "note": "Its own record lists a doubt. Earlier steps left its group in a pit, and the value includes the relief of any strain there.", "r²SCAN+rVV10": -0.37, "CCSD(T) on a cluster": -0.17, "HSE06-D3(BJ)": -0.33, "rev-vdW-DF2": -0.45, "RPBE": -0.21, "ωB97M-V on a cluster": -0.2}], "agreement": {"margin": 0.03, "all methods but RPBE and ωB97M-V on a cluster and CCSD(T) on a cluster": {"on_each_member's_sign": {"agree": 3, "disagree": 0}, "on_each_pair's_order": {"agree": 2, "disagree": 0, "too_close_to_tell": 1}}, "all methods": {"on_each_member's_sign": {"agree": 3, "disagree": 0}, "on_each_pair's_order": {"agree": 1, "disagree": 0, "too_close_to_tell": 2}}, "HSE06-D3(BJ) against r²SCAN+rVV10": {"on_each_member's_sign": {"agree": 3, "disagree": 0}, "on_each_pair's_order": {"agree": 2, "disagree": 0, "too_close_to_tell": 1}, "mean_difference": 0.0433, "mean_absolute_difference_as_percent_of_the_mean_size": 10.7, "mean_absolute_difference_in_changes_between_members_as_percent_of_their_mean_size": 14.3}, "rev-vdW-DF2 against r²SCAN+rVV10": {"on_each_member's_sign": {"agree": 3, "disagree": 0}, "on_each_pair's_order": {"agree": 2, "disagree": 0, "too_close_to_tell": 1}, "mean_difference": -0.0867, "mean_absolute_difference_as_percent_of_the_mean_size": 21.5, "mean_absolute_difference_in_changes_between_members_as_percent_of_their_mean_size": 85.7}, "RPBE against r²SCAN+rVV10": {"on_each_member's_sign": {"agree": 3, "disagree": 0}, "on_each_pair's_order": {"agree": 1, "disagree": 0, "too_close_to_tell": 2}, "mean_difference": 0.177, "mean_absolute_difference_as_percent_of_the_mean_size": 43.8, "mean_absolute_difference_in_changes_between_members_as_percent_of_their_mean_size": 42.9}, "ωB97M-V on a cluster against r²SCAN+rVV10": {"on_each_member's_sign": {"agree": 3, "disagree": 0}, "on_each_pair's_order": {"agree": 2, "disagree": 0, "too_close_to_tell": 1}, "mean_difference": 0.177, "mean_absolute_difference_as_percent_of_the_mean_size": 43.8, "mean_absolute_difference_in_changes_between_members_as_percent_of_their_mean_size": 14.3}, "CCSD(T) on a cluster against r²SCAN+rVV10": {"on_each_member's_sign": {"agree": 2, "disagree": 0}, "on_each_pair's_order": {"agree": 1, "disagree": 0}, "mean_difference": 0.2, "mean_absolute_difference_as_percent_of_the_mean_size": 49.4, "mean_absolute_difference_in_changes_between_members_as_percent_of_their_mean_size": 0.0}}}]}